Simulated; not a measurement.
{"formula": "RbCrSnO4", "space_group": "Pm", "property": "relaxed structure and formation energy", "method": {"name": "r²SCAN+U (U = 1 eV on Cr)", "program": "dft", "known_error": "On oxides and halides with a U in our tests, it missed measured formation enthalpies by 0.03 eV per atom and volumes by 1% on average. Its competing phases and elements may have used any of our builds. Put on one zero, their energies agreed within 0.13 meV per atom in nine of ten, but about one magnetic run in fifty ended in another state."}, "notes": ["A learned potential took the relaxation's first steps, and DFT finished it. No distortion of lower symmetry was looked for, except any that an order of spins or orbitals brings, so the crystal may be unstable against one.", "The values with spin–orbit coupling rest on a further run, with no atom moved and the spins started along c. All the others leave it out.", "The hull is built from a list of measured and predicted phases of these elements, in the same method. Most of those were relaxed by a learned potential and then loosely by DFT, which in a few left the potential's cell as it was.", "The energies of the metals with a U, and of O₂, F₂ and Cl₂, each have a shift that is fitted to measured formation enthalpies.", "A label such as O1 counts that element's sites, in the structure's order.", "The formation energy is relative to bcc Rb, Cr's fitted energy, grey Sn and O₂'s fitted energy.", "Our list of phases has no other structure of this formula, so none was compared.", "Its gap is called direct or indirect in the zone of the magnetic cell, which is twice as large as the crystal's primitive cell and folds its bands.", "In our tests on oxides, the gap in r²SCAN with a U missed measured ones by 0.5 eV on average, and was about as often too wide as too narrow.", "r²SCAN+U can choose the wrong magnetic order, or give one to a crystal that really has none."], "structure": {"cell": {"a": 5.263, "b": 3.136, "c": 6.828, "beta": 104.09}, "sites": [["Rb", "1a", 0, 0, 0], ["Cr", "1a", 0.1417, 0, 0.507], ["Sn", "1b", 0.6367, 0.5, 0.4932], ["O", "1a", 0.5216, 0, 0.6562], ["O", "1a", 0.7659, 0, 0.3404], ["O", "1b", 0.0254, 0.5, 0.6542], ["O", "1b", 0.2458, 0.5, 0.3501]], "relaxed_in": "r²SCAN+U (U = 1 eV on Cr)", "before_relaxation": {"source": "a calculated one, made by putting other elements into a structure from the Materials Project or the Crystallography Open Database and relaxing it with the learned potential PET-OMat", "space_group": "Pm", "cell": {"a": 5.329, "b": 3.189, "c": 6.947, "beta": 105.34}, "sites": [["Rb", "1a", 0, 0, 0], ["Cr", "1a", 0.137, 0, 0.5082], ["Sn", "1b", 0.6315, 0.5, 0.4926], ["O", "1a", 0.5218, 0, 0.6569], ["O", "1a", 0.7558, 0, 0.3393], ["O", "1b", 0.0248, 0.5, 0.6567], ["O", "1b", 0.236, 0.5, 0.3497]]}}, "values": {"formation_energy_eV_per_atom": -2.072, "energy_above_hull_meV_per_atom": 4, "band_gap_eV": 2.98, "gap_is_direct": false, "least_direct_gap_eV": 3.08, "density_g_per_cm3": 4.86, "volume_Å3_per_atom": 15.62, "magnetic_order": "antiferromagnetic", "kind_of_order_is_decided_in_this_method": true, "net_moment_μB_per_formula_unit": 0.0, "formation_energy_with_spin_orbit_eV_per_atom": -2.068, "band_gap_with_spin_orbit_eV": 2.98, "dimensions_of_bonding": 3, "is_polar": true, "nearest_neighbours_Å": {"Cr–O": 2.01, "Sn–O": 2.05, "Rb–O": 2.86}, "neighbours": {"Rb": "6 O at 2.86 to 3.00 Å", "Cr": "6 O at 2.01 to 2.05 Å [CrO₆ octahedron, angles 80 to 101°]", "Sn": "6 O at 2.05 to 2.10 Å [SnO₆ octahedron, angles 82 to 100°]", "O1 and O2": "1 Cr at 2.01 to 2.03 Å, 2 Sn at 2.09 to 2.10 Å and 1 Rb at 2.88 to 3.00 Å", "O3 and O4": "2 Cr at 2.04 to 2.05 Å, 1 Sn at 2.05 to 2.07 Å and 2 Rb at 2.86 to 2.89 Å"}, "shortest_distances_of_other_pairs_Å": {"Cr–Sn": 3.06, "Rb–Rb": 3.14, "Cr–Cr": 3.14, "Sn–Sn": 3.14, "Rb–Cr": 3.36, "Rb–Sn": 3.86}, "lowest_mixture_of_other_formulas": [{"formula": "Rb2Sn3O7", "space_group": "Pnma", "share_of_atoms": 0.571, "formation_energy_eV_per_atom": -1.937, "structure_is_from": "the Materials Project"}, {"formula": "RbCr3O5", "space_group": "C2/m", "share_of_atoms": 0.429, "formation_energy_eV_per_atom": -2.261, "structure_is_by_analogy": true}], "energy_above_that_mixture_meV_per_atom": 4}, "notes_on_the_results": {"notes": ["Through its 6 O, Cr shares edges with 2 Cr and 4 Sn. Through its 6 O, Sn shares edges with 4 Cr and 2 Sn. That count leaves out Rb.", "Occupations of the d shells' natural orbitals, out of 1 for each spin, with U = 1 eV on Cr: Cr, majority 0.98 × 3, 0.32, 0.31 and minority 0.23 × 2, 0.08 × 2, 0.07."]}, "run_times": {"relaxation_and_ground_state": ["r²SCAN+U single point, 21 runs: from 7 s (7 atoms, 60 k-points, spin-polarised, light settings) to 45 s (7 atoms, 336 k-points, spin-polarised) on 4 vCPUs, summing to 5.1 min.", "r²SCAN+U single point (14 atoms, 168 k-points, spin-polarised): 14 s on 16 vCPUs (AMD EPYC).", "r²SCAN+U relaxation (7 atoms, 80 k-points, spin-polarised, 6 steps): 21 s on 4 vCPUs (AMD EPYC).", "r²SCAN+U single point with band energies, 2 runs (14 atoms, 168 k-points, spin-polarised): 11 s (bands at 20 k-points) and 32 s (bands at 97 k-points) on 16 vCPUs (AMD EPYC).", "r²SCAN+U single point with band energies (14 atoms, 36 k-points, bands at 15 k-points, spin-polarised): 24 s on 4 vCPUs (AMD EPYC).", "r²SCAN+U+SOC single point with band energies (14 atoms, 36 k-points, bands at 15 k-points): 16 s on 16 vCPUs (AMD EPYC).", "Together these used 43 vCPU-minutes."]}}